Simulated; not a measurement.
{"formula": "IrO(Se2O5)(SeO3)", "space_group": "Cc", "property": "magnetic ordering temperature, exchange couplings and magnons", "method": {"name": "r²SCAN+rVV10 fit to collinear orders' energies, with a classical Monte Carlo", "program": "The DFT code and UppASD 6.0.2", "known_error": "On insulators in our tests, it came within a quarter of the measured ordering temperature for 8 of 17, and was mostly too high."}, "notes": ["The couplings are from the energies of collinear orders, with the relaxed crystal held. 20 runs were made, in cells of up to 52 atoms. The k-meshes have 30 to 60 points.", "The Curie–Weiss temperature is much rougher than an ordering temperature, and can have the wrong sign where couplings compete.", "A coupling's neighbours are the number of such pairs that an atom of its first site has, on average.", "With the same couplings, quantum spins S would have mean-field and Curie–Weiss temperatures (S + 1)/S times as large as these classical ones.", "The values leave out spin–orbit coupling.", "The remaining notes are on the crystal's structure and ground state.", "Without a U, the gap in r²SCAN+rVV10 of a compound with moments on an open d shell can be several times too narrow.", "With spin–orbit coupling a gap in r²SCAN+rVV10 is usually too narrow, so it needn't be nearer the real one than the gap without.", "The magnetic orders were compared without spin–orbit coupling, which is strong on Ir, and can change which is lowest.", "r²SCAN+rVV10 can choose the wrong magnetic order, or give one to a crystal that really has none."], "caution": "Some of these results are doubtful; see the notes after them.", "structure": {"cell": {"a": 13.622, "b": 6.416, "c": 9.042, "beta": 115.46}, "sites": [["Ir", "4a", 0, 0.2416, 0], ["Se", "4a", 0.1087, 0.1571, 0.3972], ["Se", "4a", 0.2632, 0.4385, 0.8318], ["Se", "4a", 0.3858, 0.0983, 0.1251], ["O", "4a", 0.0378, 0.0549, 0.4987], ["O", "4a", 0.1353, 0.3282, 0.0921], ["O", "4a", 0.1847, 0.0262, 0.8783], ["O", "4a", 0.2873, 0.2914, 0.7071], ["O", "4a", 0.3465, 0.3467, 0.0422], ["O", "4a", 0.3459, 0.3366, 0.3687], ["O", "4a", 0.4425, 0.0277, 0.9946], ["O", "4a", 0.4907, 0.3094, 0.7025], ["O", "4a", 0.5022, 0.1919, 0.2829]], "relaxed_in": "r²SCAN+rVV10", "starting_structure": "a calculated one from the Alexandria database"}, "values": {"curie_temperature_K": 59, "mean_field_temperature_K": 114, "curie_weiss_temperature_K": 114, "model_keeps_the_order": true, "magnon_bandwidth_meV": 107, "spin_wave_stiffness_meV_Å2": 196, "exchange_stiffness_pJ_per_m": 0.44, "mean_spins_with_what_they_induce_μB": {"Ir": 1.0}, "chief_couplings": [{"pair": "Ir–Ir", "distance_Å": 5.48, "neighbours": 2, "J_meV": 11.7}, {"pair": "Ir–Ir", "distance_Å": 5.61, "neighbours": 2, "J_meV": 0.5}, {"pair": "Ir–Ir", "distance_Å": 6.42, "neighbours": 2, "J_meV": 0.46}, {"pair": "Ir–Ir", "distance_Å": 7.53, "neighbours": 2, "J_meV": 0.31}, {"pair": "Ir–Ir", "distance_Å": 8.95, "neighbours": 2, "J_meV": 0.19}, {"pair": "Ir–Ir", "distance_Å": 9.04, "neighbours": 2, "J_meV": 0.6}, {"pair": "Ir–Ir", "distance_Å": 9.25, "neighbours": 2, "J_meV": 0.9}]}, "ground_state": {"method": "r²SCAN+rVV10", "program": "dft", "energy_above_hull_meV_per_atom": 110, "magnetic_order": "ferromagnetic"}, "notes_on_the_results": {"notes": ["They are fitted to E = −Σ J e·e over pairs of unit vectors, so a positive J favours parallel spins. There are 10 couplings, out to 9.2 Å, which take in those of longer bonds. Of the couplings, 3 are too small to tell from none, and taken as none. The fit has no separate term for one bond within that reach, at 9.11 Å, so its coupling is either missing or taken in by others. The fit misses the energies by 0.22 meV per spin, where those energies span 27 meV per spin.", "All of one atom's couplings add up to: Ir +29.4 meV.", "In the model this order is stable against every small turn, so no spiral, canting or other order lies lower.", "The magnons are from linear spin-wave theory without anisotropy. Their stiffness is the geometric mean of three principal values that run from 100 to 680 meV Å²."]}, "run_times": {"this_property": ["r²SCAN+rVV10 single point, 20 runs (spin-polarised): from 26 s (26 atoms, 60 k-points) to 93 s (52 atoms, 32 k-points) on 16 vCPUs (AMD EPYC), summing to 19 min.", "UppASD, classical Heisenberg Monte Carlo temperature scan with the model's ground state and spin waves (2 spins and 14 couplings per cell, supercells of some thousands of spins): 21 s on 16 vCPUs (AMD EPYC).", "Together these used 5.2 vCPU-hours."]}}